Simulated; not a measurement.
{"formula": "Y2Ag2Se3S", "space_group": "Cm", "property": "Bader charges", "method": {"name": "r²SCAN, with Bader's analysis of the density", "program": "our DFT code", "known_error": "In our tests on over 100 crystals, our DFT code's and VASP's mean charges of an element differed by 0.01 e in the median, and by about 0.3 e at most, in perchlorates, where our DFT code's match a calculation with all the electrons."}, "notes": ["A Bader charge is not an oxidation state: in a salt it's usually smaller, and in an alloy it also counts how the atoms share the space.", "Our own script averages the atoms' charges, and gives any maximum of the density on a bond between two like atoms of a non-metal or metalloid to those atoms.", "The remaining notes are on the crystal's structure and ground state.", "r²SCAN puts Cu's and Ag's filled d levels too high, so such a compound's gap is typically 0.6 to 1.1 eV too narrow, and can close."], "values": {"mean_charges_e": {"Ag": 0.29, "Y": 2.0, "Se": -1.12, "S": -1.22}, "mean_basin_volumes_Å3": {"Ag": 21.1, "Y": 14.9, "Se": 30.5, "S": 27.6}}, "structure": {"cell": {"a": 9.388, "b": 9.634, "c": 4.229, "beta": 90.67}, "sites": [["Ag", "4b", 0, 0.249, 0], ["Y", "2a", 0.2373, 0, 0.7561], ["Y", "2a", 0.7524, 0, 0.2], ["Se", "2a", 0.4467, 0, 0.2575], ["Se", "4b", 0.248, 0.2977, 0.7051], ["S", "2a", 0.0462, 0, 0.2429]], "relaxed_in": "r²SCAN", "starting_structure": "a calculated one from the Open Quantum Materials Database"}, "ground_state": {"method": "r²SCAN", "program": "our DFT code", "energy_above_hull_meV_per_atom": 11, "magnetic_order": "none"}, "run_times": {"this_property": ["Our DFT code, r²SCAN single point with Bader charges (8 atoms, 192 k-points): 24 s on 4 vCPUs (AMD EPYC)."]}}